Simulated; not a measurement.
{"formula": "GeSi", "space_group": "F-43m", "property": "point defect", "of": {"defect": "Zn on Si's site"}, "method": {"name": "DD-RSH-CAM supercell at one k-point, with the atoms relaxed from where r²SCAN left them after a search in PBEsol, and corrected for its size, with r²SCAN's changes of energy in a larger supercell of 128 atoms", "program": "VASP 6.6.1, with our DFT code for the band gap and the permittivities, our DFT code for the step to the valence-band top, and pydefect 0.10.1 for the correction", "known_error": "This sort of defect wasn't checked systematically, but donors' levels deeper than 0.1 eV were 0.4 eV from measured ones on average, and anion vacancies' 0.2 eV; those tests had no larger supercell and no relaxation in the hybrid. This method failed a later check on impurities of many sorts, though it would have passed without the cases in Ge. It missed 6 of 24 measured levels, and we allowed at most a fifth. With each missed one put at a band edge, it was off by 19% of the gap on average, and a guess of mid-gap by 28%. That leaves out 82 more, which it hadn't settled or hadn't been run for. Of the 17 in hosts other than Ge it missed 3, and was off by 14%, against that guess's 25%. Any check of this hybrid's levels against measurement, here or in the notes, used r²SCAN's step from the supercell's highest filled level to the valence-band top. None was repeated with the hybrid's own step, which is used here. That step is calculated in our DFT code, and is taken to be the same in VASP."}, "notes": ["Charges from 0 to −2 were calculated, in a supercell of 54 atoms whose images lie 11.8 Å apart. There, at one mean-value k-point, away from Γ, VASP relaxed nine defect structures with PBEsol, and then, with r²SCAN, the best at each charge that the defect held. A relaxation stops, often at its first step in the second functional, once it is predicted to gain under 4 meV more in the first or 8 meV in the second, and that gain is counted. One that runs out of steps may have up to 50 meV left. The size correction (after Kumagai and Oba) uses a static permittivity of 13.0.", "This Zn has no valence electron left to give once the defect's charge is −2, so at 0 the further holes are on the host's atoms. Only the nearest neighbours are listed, so longer bonds may be left out."], "caution": "Some of these results are doubtful; see the notes after them.", "structure": {"cell": {"a": 5.545}, "sites": [["Ge", "4a", 0, 0, 0], ["Si", "4c", 0.25, 0.25, 0.25]], "relaxed_in": "r²SCAN", "starting_structure": "a calculated one from the Materials Project"}, "values": {"host_band_gap_eV": 1.01, "stable_charges": [0, -1, -2], "further_charges_may_be_stable": true, "transition_levels": [{"charges": "0/-1", "above_valence_band_eV": null, "below_conduction_band_eV": null}, {"charges": "-1/-2", "above_valence_band_eV": null, "below_conduction_band_eV": null}]}, "ground_state": {"method": "r²SCAN", "program": "our DFT code", "energy_above_hull_meV_per_atom": 13, "magnetic_order": "none"}, "notes_on_the_results": {"notes": ["VASP then relaxed the perfect cell and three of the defect's structures in DD-RSH-CAM, on the same lattice. The perfect cell's atoms hardly moved. The valence-band top is the perfect cell's highest level, moved by DD-RSH-CAM's own step from its k-point to the true top, and the gap of 1.0 eV is DD-RSH-CAM's by our DFT code. The step from the perfect cell's highest filled level to the valence-band top is 0.23 eV, by two DD-RSH-CAM runs in our DFT code on r²SCAN's structures: the perfect supercell at its one k-point, and the crystal's own cell on a k-mesh. Having only one k-point shifts that level, usually downwards through the exact exchange, and counting the step from it cancels that error. DD-RSH-CAM's share of exact exchange falls from 100% at short range to 8% at long range, which is the inverse of the crystal's electronic permittivity, and is half way between at 0.4 Å.", "A carrier is widely spread in the hybrid. In so small a cell its exchange with itself and the size correction then make its level too deep, so that isn't settled. In our tests such acceptors came out 0.15 to 0.35 eV deeper than measured.", "With r²SCAN, VASP also relaxed the states that are stable or nearly so in a larger supercell, of 128 atoms whose images lie 15.7 Å apart, and corrected them likewise. That changed their energies by +0.16 eV at 0, +0.08 eV at −1 and −0.04 eV at −2. DD-RSH-CAM wasn't run in that cell, and its energies at those charges are given the same changes. A still larger cell might move a level by up to as much again, either way.", "As the Fermi level rises through the gap, the defect's charge goes from 0 to −1, then −2. (0/−1) isn't settled, and came out 0.37 eV above the valence-band top and 0.64 eV below the conduction-band bottom. (−1/−2) isn't settled, and came out 0.66 eV above the valence-band top and 0.35 eV below the conduction-band bottom. No positive state was found to be stable in the gap.", "Counting from the valence-band top, the study from r²SCAN's energies, in HSE06's gap of 1.1 eV, has (0/−1) at 0.23 eV; (−1/−2) at 0.48 eV. That puts (0/−1) 0.87 eV and (−1/−2) 0.62 eV below HSE06's conduction-band bottom.", "At a charge of −2, it has 4 Ge at 2.38 Å, where Si had 4 Ge at 2.40 Å. At a charge of −1, with one unpaired electron and 51% of the atoms' spin on two Ge and one Zn, it has 4 Ge at 2.38 to 2.44 Å, where Si had 4 Ge at 2.40 Å. At a charge of 0, it has 4 Ge at 2.37 to 2.52 Å, where Si had 4 Ge at 2.40 Å.", "The defect's own relaxation in DD-RSH-CAM gained 0.07 eV at 0, 0.06 eV at −1 and 0.03 eV at −2. At a charge of 0 a carrier has a wide orbital, which in so small a cell gains up to 0.14 eV too much by exchange with itself, so it may be bound that much less.", "The following capture's numbers are only for information, and aren't settled, since its level isn't. At a charge of 0 the defect can capture an electron from the conduction-band bottom, which frees 0.64 eV. The atoms then move, by 1.2 amu^½ Å in mass-weighted distance, and give 0.09 eV to phonons, so the emission peaks at 0.56 eV. By the forces that set off that motion, the phonons' mean energy is 39 meV, and so the Huang–Rhys factor is 2.2. That makes the band 0.14 eV wide at half its height in the cold, and 0.17 eV at 300 K. The two states' parabolas cross 0.91 eV up, which is the classical barrier to capture without light. Any error in DD-RSH-CAM's gap passes into these energies.", "No run was made at a positive charge, since the search stops where PBEsol shows no level of the defect's own for more holes, so such a state isn't ruled out.", "Another form of this crystal is 5 meV per atom lower, so this one may be unstable to a distortion that this supercell can't hold.", "The functionals r²SCAN, HSE06 and DD-RSH-CAM agree that this defect can turn negative (an acceptor level), and that it is stable at a charge of 0, −1 and −2. A level counts here however deep it is, and needn't dope the crystal. Further charges may be stable in each. No level has a value in two of them. These results aren't independent: each hybrid starts from r²SCAN's structures and spins and tries no other charge, and r²SCAN takes HSE06's band edges.", "The remaining notes are on the crystal's structure and ground state.", "At its size, the gap in r²SCAN is typically 20 to 40% too narrow, by our tests, and can be under half the real one."]}, "run_times": {"this_property": ["Our DFT code, r²SCAN DFPT permittivity and Born charges with their ground state (2 atoms, 7×7×7 k-mesh, 10×10×10 k-mesh for the density and further k-points of its own for the field's response): 20 s on 4 vCPUs (Intel Xeon Platinum 8488C).", "Our DFT code, RPA@r²SCAN dielectric matrix at one q-point with its ground state (2 atoms, 2×2×2 k-mesh, 383 empty bands, 150 eV screening cutoff): 2 s on 4 vCPUs (AMD EPYC).", "Our DFT code, DD-RSH-CAM single point (2 atoms, 7×7×7 k-mesh): 4 s on 16 vCPUs (AMD EPYC).", "Our DFT code, DD-RSH-CAM's screened stand-in single point with band energies (2 atoms, 7×7×7 k-mesh, bands at 3 k-points): 7 s on 16 vCPUs (AMD EPYC).", "Our DFT code, r²SCAN single point (2 atoms, 6×6×6 k-mesh): 2 s on 4 vCPUs (AMD EPYC 9R05).", "Our DFT code, HSE06 single point with band energies (2 atoms, 7×7×7 k-mesh, bands at 3 k-points): 6 s on 16 vCPUs (AMD EPYC).", "Our DFT code, r²SCAN single point with band energies (2 atoms, 432 k-points, bands at 4 k-points): 3 s on 4 vCPUs (Intel Xeon 6975P-C).", "Our DFT code, r²SCAN DFPT Γ-point phonons, permittivity and Born charges with their ground state (2 atoms, 7×7×7 k-mesh, 10×10×10 k-mesh for the density and further k-points of its own for the field's response): 12 s on 4 vCPUs (Intel Xeon 6975P-C).", "pydefect, finite-size charge corrections, 13 runs: 2 to 3 s each on 4 vCPUs, summing to 30 s.", "Our DFT code, DD-RSH-CAM single point of the perfect supercell for the step to the valence-band top (54 atoms, 1 k-point): 11 s on 16 vCPUs (Intel Xeon).", "Our DFT code, DD-RSH-CAM single point with band edges for the step to the valence-band top (2 atoms, 576 k-points): 10 s on 16 vCPUs (Intel Xeon).", "Its runs, timed or not, include those on the perfect crystal, and the semilocal search for the defect's structures."]}}